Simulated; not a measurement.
{"formula": "K3PmDy2S6", "space_group": "C2/m", "property": "relaxed structure and formation energy", "method": {"name": "r²SCAN+rVV10", "program": "our DFT code"}, "notes": ["A learned potential took the relaxation's first steps, and DFT finished it. No distortion of lower symmetry was looked for, except any that an order of spins or orbitals brings, so the crystal may be unstable against one.", "The hull is built from a list of measured and predicted phases of these elements, in the same method. Most of those were relaxed by a learned potential and then loosely by DFT, which in a few left the potential's cell as it was.", "The density takes Pm's mass number as 145.", "A label such as K1 counts that element's sites, in the structure's order.", "The formation energy is relative to bcc K, double hcp Pm, hcp Dy (taken without spin, though weak 5d moments would lower that metal by about 20 meV per atom in r²SCAN with 4f frozen) and orthorhombic S₈.", "Our list of phases has no other structure of this formula, so none was compared.", "Pm and Dy are calculated as trivalent, with their 4f electrons held in the core, so those moments and levels are left out. Their PAW files are pslibrary's, regenerated with an added f projector that was set by agreement with VASP.", "Holding 4f in the core leaves false steps in formation energy from one lanthanide to the next. The energy above the hull mostly cancels these steps. A frozen 4f shell overstates the lanthanides' contraction. In our r²SCAN tests against measured cells, insulators' volumes were typically 2% too large with Pr or Nd and 1 to 2% too small with Dy to Tm, against 0.5% too large with Y, La or Lu.", "Promethium has no stable isotope, so this crystal is radioactive.", "The gap in r²SCAN+rVV10 is usually too narrow, but the 4f levels that are left out, above all Pr's and Tb's, can really lie inside a wide gap, and make the real one narrower still."], "values": {"formation_energy_eV_per_atom": -2.19, "energy_above_hull_meV_per_atom": 2, "band_gap_eV": 2.59, "gap_is_direct": false, "least_direct_gap_eV": 2.96, "density_g_per_cm3": 4.16, "volume_Å3_per_atom": 25.92, "magnetic_order_without_4f_moments": "none", "dimensions_of_bonding": 3, "is_polar": false, "nearest_neighbours_Å": {"Dy–S": 2.76, "Pm–S": 2.82, "K–S": 3.14}, "neighbours": {"K1": "6 S (2 at 3.14 and 4 at 3.19 Å) [KS₆ octahedron, angles 79 to 101°]", "K2": "6 S (2 at 3.14, 2 at 3.18 and 2 at 3.19 Å) [KS₆ octahedron, angles 79 to 101°]", "Pm": "6 S at 2.82 Å [PmS₆ octahedron, angles 86 to 94°]", "Dy": "6 S at 2.76 Å [DyS₆ octahedron, angles 85 to 93°]", "S1": "2 Dy at 2.76 Å, 1 Pm at 2.82 Å and 3 K (1 at 3.14 and 2 at 3.18 Å)", "S2": "2 Dy at 2.76 Å, 1 Pm at 2.82 Å and 3 K (1 at 3.14 and 2 at 3.19 Å)"}, "lowest_mixture_of_other_formulas": [{"formula": "KDyS2", "space_group": "R-3m", "share_of_atoms": 0.667, "formation_energy_eV_per_atom": -2.206, "structure_is_from": "the Materials Project"}, {"formula": "KPmS2", "space_group": "R-3m", "share_of_atoms": 0.333, "formation_energy_eV_per_atom": -2.164, "structure_is_by_analogy": true}], "energy_above_that_mixture_meV_per_atom": 2}, "structure": {"cell": {"a": 7.027, "b": 12.173, "c": 7.641, "beta": 107.87}, "sites": [["K", "2a", 0, 0, 0], ["K", "4g", 0, 0.3345, 0], ["Pm", "2d", 0, 0.5, 0.5], ["Dy", "4h", 0, 0.1668, 0.5], ["S", "4i", 0.2281, 0, 0.7057], ["S", "8j", 0.2389, 0.3298, 0.706]], "relaxed_in": "r²SCAN+rVV10", "before_relaxation": {"source": "a calculated one from the Alexandria database", "space_group": "C2/m", "cell": {"a": 7.083, "b": 12.268, "c": 7.748, "beta": 107.76}, "sites": [["K", "2a", 0, 0, 0], ["K", "4g", 0, 0.3341, 0], ["Pm", "2d", 0, 0.5, 0.5], ["Dy", "4h", 0, 0.1668, 0.5], ["S", "4i", 0.2279, 0, 0.7032], ["S", "8j", 0.2377, 0.3301, 0.7032]]}}, "notes_on_the_results": {"notes": ["Through its 6 S, Pm shares edges with 6 Dy. Through its 6 S, Dy shares edges with 3 Pm and 3 Dy. That count leaves out K.", "No moments survive from a start with parallel spins.", "The band gap is indirect, from Γ to the zone-boundary point k = (0, 1, 0). The least direct gap lies at a point near k = (0, 0.89, 0). Here k is in the reciprocal axes of the conventional cell."], "on_the_method": {"known_error": "On compounds with a large volume per atom in our tests, it missed measured formation enthalpies by 0.06 eV per atom and volumes by 1.7% on average. Its competing phases and elements may have used any of our builds. Put on one zero, their energies agreed within 0.13 meV per atom in nine of ten, but about one magnetic run in fifty ended in another state."}}, "run_times": {"relaxation_and_ground_state": ["The learned potential PET-OMat, first guess at the structure, which DFT may not use (12 atoms): 10 s on 4 vCPUs (AMD EPYC).", "Our DFT code, r²SCAN+rVV10 single point (12 atoms, 32 k-points, spin-polarised): 35 s on 4 vCPUs (Intel Xeon).", "Our DFT code, r²SCAN+rVV10 single point (12 atoms, 135 k-points): 10 s on 16 vCPUs (Intel Xeon).", "Our DFT code, r²SCAN+rVV10 relaxation (12 atoms, 32 k-points, 5 steps): 13 s on 16 vCPUs (Intel Xeon).", "Our DFT code, r²SCAN+rVV10 single point with band energies (12 atoms, 40 k-points, bands at 77 k-points): 6 s on 16 vCPUs (AMD EPYC).", "Our DFT code, r²SCAN+rVV10 single point with band energies, 2 runs (12 atoms, 40 k-points): 13 s (bands at 18 k-points) and 15 s (bands at 17 k-points) on 4 vCPUs (Intel Xeon).", "Together these used 13 vCPU-minutes."]}}